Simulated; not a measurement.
{"formula": "Zr4Co2In4Sn", "space_group": "P2/m", "property": "Bader charges", "method": {"name": "r²SCAN, with Bader's analysis of the density", "program": "our DFT code", "known_error": "In our tests on over 100 crystals, our DFT code's and VASP's mean charges of an element differed by 0.01 e in the median, and by about 0.3 e at most, in perchlorates, where our DFT code's match a calculation with all the electrons."}, "notes": ["Sites are numbered by element in the order of the structure's list, and are given only where an element's atoms differ by 0.05 e or more.", "A Bader charge is not an oxidation state: in a salt it's usually smaller, and in an alloy it also counts how the atoms share the space.", "Our own script averages the atoms' charges, and gives any maximum of the density on a bond between two like atoms of a non-metal or metalloid to those atoms.", "Electrons between the atoms, as in an electride, count as an atom's unless the density has a maximum there.", "The values leave out spin–orbit coupling.", "The remaining notes are on the crystal's structure and ground state.", "r²SCAN puts the magnetic metals Cr, Fe and Co too low in energy beside many of their compounds, so one that has been made can seem unstable, most of all where that element is among its competing phases.", "r²SCAN can give a metal moments that are too large, or that the real one lacks, and can choose the wrong order."], "structure": {"cell": {"a": 7.446, "b": 3.258, "c": 9.246, "beta": 95.11}, "sites": [["Zr", "2m", 0.2948, 0, 0.559], ["Zr", "2m", 0.3144, 0, 0.149], ["Co", "2n", 0.4259, 0.5, 0.3667], ["In", "2n", 0.042, 0.5, 0.3315], ["In", "2n", 0.3415, 0.5, 0.8522], ["Sn", "1b", 0, 0.5, 0]], "relaxed_in": "r²SCAN", "starting_structure": "a calculated one, made by putting other elements into a structure from the Materials Project or the Crystallography Open Database and relaxing it with the learned potential PET-OMat"}, "values": {"mean_charges_e": {"Zr": 1.28, "Co": -1.22, "In": -0.51, "Sn": -0.65}, "charges_of_unlike_sites_e": {"Zr1": 1.34, "Zr2": 1.22}, "mean_basin_volumes_Å3": {"Zr": 15.9, "Co": 17.0, "In": 24.8, "Sn": 26.6}}, "ground_state": {"method": "r²SCAN", "program": "our DFT code", "energy_above_hull_meV_per_atom": 22, "magnetic_order": "antiferromagnetic"}, "run_times": {"this_property": ["Our DFT code, r²SCAN single point with Bader charges (22 atoms, 216 k-points, spin-polarised): 2.3 min on 16 vCPUs (AMD EPYC)."]}}